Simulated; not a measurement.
{"material": "amorphous Si₂N₂O", "defect": "Si in place of O", "method": "These results are calculated by density functional theory, in the hybrid HSE06 unless a key names another functional. The film is modelled by 6 periodic cells, with no surface, which were chosen from 32 for a low energy, a wide gap and few dangling bonds. First the learned potential PET-MAD-S 1.6 quenched 1 from the melt at about 60 K/ps, with springs to keep hot anions from pairing; learned NEP potentials quenched 5 from the melt at about 4 K/ps and a chosen density, with springs against gas molecules, and the learned PET-MAD-S 1.6 annealed those. r²SCAN then aged each by keeping whichever of over 100 local disturbances lowered it, and r²SCAN+rVV10 relaxed it to zero stress. Plain r²SCAN then relaxed its atoms once more. Each site is a random O atom of a cell. The film only relaxes about the defect, and isn't melted or annealed with it, so an impurity that was there during growth may be bonded otherwise. Our plane-wave PAW DFT code relaxed each charge at fixed volume and spin, first in r²SCAN (500 eV) from distorted starts and from the neighbouring charges' structures, and then in HSE06 (450 eV) from the best of those, at the k-point (¼, ¼, ¼), with Γ too for the band edges. Spin–orbit coupling and zero-point motion are left out. Charged cells have Kumagai and Oba's correction, and vertical levels that of Gake et al., both in our own code, with the film's dielectric constants from perturbation theory in r²SCAN, at Γ in one to three of its cells.", "known_error": "In our tests, mostly on vacancies, H and main-group guests in oxides and nitrides, a site's thermodynamic level in HSE06 moved by 0.05 eV in VASP at the same structures (root mean square), by 0.2 in a cell four times as large, and by 0.2 with 60% more starts, which moved a mean of six sites by 0.1. Most hardly moved, and a few by 1 eV or more. Those starts moved HSE06's vertical levels by 0.4 eV, and formation energies in both HSE06 and r²SCAN by 0.2, apart from two sites in Si₃N₄. Where we compared them, HSE06's gaps of such cells lay from about 1.5 eV under measured ones (SiO₂ and AlN) to about 1 over (Nb₂O₅), so whether a level near an edge is in a real film's gap isn't settled.", "check_against_measurements": "We found no measured level of an identified defect in an amorphous nitride. In HSE06, eleven vertical levels in amorphous oxides were 0.9 eV from measured absorption, photoemission and detrapping energies (root mean square), which misses our bar of 0.6, though an absorption also has the attraction that these leave out. The error in a change was 1.2 eV, against 2.1 for predicting none. HSE06's thermodynamic levels in two silicate glasses failed against redox potentials in melts: under 80% of pairs were in order, and changes were worse than predicting none. A melt compensates each charge and these cells don't, and the errors follow the defect's charge, by about 1 eV for each unit.", "warnings": [], "definitions": "A level is the Fermi level at which two relaxed charges are equal in energy, whatever barrier lies between them. A vertical level keeps the atoms of its first charge, and has no attraction between electron and hole. Each method's edges are its own highest filled and lowest empty levels of the same cell with nothing added. They can be tail states, and they and the film's own traps can lie on the miscoordinated atoms that a fast quench leaves. U is the level at which a charge gains an electron less that at which it loses one. It is given only at sites where every carrier is on or beside the defect, so its mean needn't be the difference of the mean levels. A carrier counts as spread if under about half of it lies in a sphere of 15 atoms' volume. So small a cell can't hold a shallow, hydrogen-like state. A state with no unpaired electron is spin-restricted. Each method has its own state of each charge, which is the lowest that it found, except that one with a spread carrier has to be 0.7 eV lower to count, and one with a carrier trapped elsewhere 0.5 eV. Charges that weren't tried can be lower, as the film itself can trap further carriers. A bond is any contact within 0.45 Å of the covalent radii's sum that no third atom bridges at over 80°. Formation energies have the Fermi level at the method's own valence edge, and exchange atoms with Si and O₂ molecules. They leave out what the glass itself gained, where undoing the defect shows a gain.", "charges_tried": ["+2", "+1", "0", "−1", "−2"], "sites": 6, "levels": [{"charges": "+2/+1", "above_valence_edge_in_hse06_ev": {"mean": 1.7, "standard_deviation": 0.86, "sites": 6}, "below_conduction_edge_in_hse06_ev": {"mean": 2.99, "standard_deviation": 0.91, "sites": 6}, "above_valence_edge_by_site_in_hse06_ev": [1.14, 1.69, 1.3, 2.93, 0.66, 2.48], "above_valence_edge_where_all_carriers_are_on_or_beside_the_defect_in_hse06_ev": {"mean": 1.91, "standard_deviation": 0.77, "sites": 5}, "above_valence_edge_in_r2scan_ev": {"mean": 0.99, "standard_deviation": 0.83, "sites": 6}, "notes_on_hse06": ["At 1 of the 6 sites the spin changes on the atoms beside the Si, and hardly on the Si itself.", "At 1 of the 6 sites a carrier lies mainly on the film's atoms beyond the defect's first neighbours at charge +2 and +1, in a trap that the film has anyway or that the defect made."]}, {"charges": "+1/0", "above_valence_edge_in_hse06_ev": {"mean": 1.88, "standard_deviation": 0.76, "sites": 6}, "below_conduction_edge_in_hse06_ev": {"mean": 2.8, "standard_deviation": 0.65, "sites": 6}, "above_valence_edge_by_site_in_hse06_ev": [2.01, 2.95, 0.65, 2.27, 1.76, 1.65], "above_valence_edge_where_all_carriers_are_on_or_beside_the_defect_in_hse06_ev": {"mean": 1.9, "standard_deviation": 0.85, "sites": 5}, "above_valence_edge_in_r2scan_ev": {"mean": 1.28, "standard_deviation": 0.72, "sites": 6}, "notes_on_hse06": ["At 1 of the 6 sites the spin changes on the atoms beside the Si, and hardly on the Si itself.", "At 1 of the 6 sites a carrier lies mainly on the film's atoms beyond the defect's first neighbours at charge +1, in a trap that the film has anyway or that the defect made."]}, {"charges": "0/−1", "above_valence_edge_in_hse06_ev": {"mean": 3.41, "standard_deviation": 0.43, "sites": 6}, "below_conduction_edge_in_hse06_ev": {"mean": 1.27, "standard_deviation": 0.5, "sites": 6}, "above_valence_edge_by_site_in_hse06_ev": [3.17, 3.5, 2.93, 3.5, 3.19, 4.18], "above_valence_edge_where_all_carriers_are_on_or_beside_the_defect_in_hse06_ev": {"mean": 3.39, "standard_deviation": 0.48, "sites": 5}, "above_valence_edge_in_r2scan_ev": {"mean": 2.68, "standard_deviation": 0.42, "sites": 6}, "notes_on_hse06": ["At 2 of the 6 sites the spin changes on the atoms beside the Si, and hardly on the Si itself.", "At 1 of the 6 sites a carrier lies mainly on the film's atoms beyond the defect's first neighbours at charge −1, in a trap that the film has anyway or that the defect made."]}, {"charges": "−1/−2", "above_valence_edge_in_hse06_ev": {"mean": 3.52, "standard_deviation": 0.43, "sites": 6}, "below_conduction_edge_in_hse06_ev": {"mean": 1.16, "standard_deviation": 0.37, "sites": 6}, "above_valence_edge_by_site_in_hse06_ev": [3.9, 4.14, 3.18, 3.53, 3.36, 3.03], "above_valence_edge_where_all_carriers_are_on_or_beside_the_defect_in_hse06_ev": {"mean": 3.52, "standard_deviation": 0.48, "sites": 5}, "above_valence_edge_in_r2scan_ev": {"mean": 2.91, "standard_deviation": 0.4, "sites": 6}, "notes_on_hse06": ["At 2 of the 6 sites the spin changes on the atoms beside the Si, and hardly on the Si itself.", "At 1 of the 6 sites a carrier lies mainly on the film's atoms beyond the defect's first neighbours at charge −1 and −2, in a trap that the film has anyway or that the defect made."]}, {"charges": "+2/0", "above_valence_edge_in_hse06_ev": {"mean": 1.79, "standard_deviation": 0.64, "sites": 6}, "below_conduction_edge_in_hse06_ev": {"mean": 2.9, "standard_deviation": 0.62, "sites": 6}, "above_valence_edge_by_site_in_hse06_ev": [1.58, 2.32, 0.97, 2.6, 1.21, 2.06], "above_valence_edge_where_all_carriers_are_on_or_beside_the_defect_in_hse06_ev": {"mean": 1.91, "standard_deviation": 0.64, "sites": 5}, "above_valence_edge_in_r2scan_ev": {"mean": 1.13, "standard_deviation": 0.59, "sites": 6}, "notes_on_hse06": ["At 1 of the 6 sites a carrier lies mainly on the film's atoms beyond the defect's first neighbours at charge +2, in a trap that the film has anyway or that the defect made."]}, {"charges": "0/−2", "above_valence_edge_in_hse06_ev": {"mean": 3.47, "standard_deviation": 0.27, "sites": 6}, "below_conduction_edge_in_hse06_ev": {"mean": 1.22, "standard_deviation": 0.29, "sites": 6}, "above_valence_edge_by_site_in_hse06_ev": [3.53, 3.82, 3.06, 3.51, 3.27, 3.6], "above_valence_edge_where_all_carriers_are_on_or_beside_the_defect_in_hse06_ev": {"mean": 3.46, "standard_deviation": 0.3, "sites": 5}, "above_valence_edge_in_r2scan_ev": {"mean": 2.79, "standard_deviation": 0.27, "sites": 6}, "notes_on_hse06": ["At 1 of the 6 sites a carrier lies mainly on the film's atoms beyond the defect's first neighbours at charge −2, in a trap that the film has anyway or that the defect made."]}], "vertical_levels": [{"from_charge": "+2", "to_charge": "+1", "above_valence_edge_in_hse06_ev": {"mean": 3.12, "standard_deviation": 0.72, "sites": 5}, "below_conduction_edge_in_hse06_ev": {"mean": 1.56, "standard_deviation": 0.87, "sites": 5}, "above_valence_edge_by_site_in_hse06_ev": [2.11, 3.11, 2.77, 3.81, null, 3.8], "notes_on_hse06": ["At 1 of the 6 sites there is no value, as a carrier lay away from the defect, the orbital nearest the gap wasn't the defect's, the changed state wasn't found on it, or a calculation failed. The mean leaves such sites out."]}, {"from_charge": "+1", "to_charge": "+2", "above_valence_edge_in_hse06_ev": {"mean": 0.17, "standard_deviation": 0.66, "sites": 4}, "below_conduction_edge_in_hse06_ev": {"mean": 4.49, "standard_deviation": 0.66, "sites": 4}, "above_valence_edge_by_site_in_hse06_ev": [-0.03, 0.5, -0.67, null, null, 0.86], "notes_on_hse06": ["At 2 of the 6 sites it lies within the valence band.", "At 2 of the 6 sites there is no value, as a carrier lay away from the defect, the orbital nearest the gap wasn't the defect's, the changed state wasn't found on it, or a calculation failed. The mean leaves such sites out."]}, {"from_charge": "+1", "to_charge": "0", "above_valence_edge_in_hse06_ev": {"mean": 3.35, "standard_deviation": 0.64, "sites": 4}, "below_conduction_edge_in_hse06_ev": {"mean": 1.3, "standard_deviation": 0.6, "sites": 4}, "above_valence_edge_by_site_in_hse06_ev": [3.25, 3.93, 2.49, null, null, 3.74], "notes_on_hse06": ["At 2 of the 6 sites there is no value, as a carrier lay away from the defect, the orbital nearest the gap wasn't the defect's, the changed state wasn't found on it, or a calculation failed. The mean leaves such sites out."]}, {"from_charge": "0", "to_charge": "+1", "above_valence_edge_in_hse06_ev": {"mean": 0.8, "standard_deviation": 0.77, "sites": 5}, "below_conduction_edge_in_hse06_ev": {"mean": 3.97, "standard_deviation": 0.78, "sites": 5}, "above_valence_edge_by_site_in_hse06_ev": [1.0, 1.98, null, 0.75, 0.08, 0.18], "notes_on_hse06": ["At 1 of the 6 sites there is no value, as a carrier lay away from the defect, the orbital nearest the gap wasn't the defect's, the changed state wasn't found on it, or a calculation failed. The mean leaves such sites out."]}, {"from_charge": "0", "to_charge": "−1", "above_valence_edge_in_hse06_ev": {"mean": 4.84, "standard_deviation": 0.52, "sites": 6}, "below_conduction_edge_in_hse06_ev": {"mean": -0.15, "standard_deviation": 0.34, "sites": 6}, "above_valence_edge_by_site_in_hse06_ev": [5.31, 5.14, 3.9, 4.84, 4.65, 5.18], "notes_on_hse06": ["At 4 of the 6 sites it lies within the conduction band."]}, {"from_charge": "−1", "to_charge": "0", "above_valence_edge_in_hse06_ev": {"mean": 1.62, "standard_deviation": 0.47, "sites": 5}, "below_conduction_edge_in_hse06_ev": {"mean": 3.05, "standard_deviation": 0.46, "sites": 5}, "above_valence_edge_by_site_in_hse06_ev": [1.86, 2.0, 1.41, null, 1.94, 0.87], "notes_on_hse06": ["At 1 of the 6 sites there is no value, as a carrier lay away from the defect, the orbital nearest the gap wasn't the defect's, the changed state wasn't found on it, or a calculation failed. The mean leaves such sites out."]}, {"from_charge": "−1", "to_charge": "−2", "above_valence_edge_in_hse06_ev": {"mean": 4.63, "standard_deviation": 0.47, "sites": 5}, "below_conduction_edge_in_hse06_ev": {"mean": 0.03, "standard_deviation": 0.36, "sites": 5}, "above_valence_edge_by_site_in_hse06_ev": [5.04, 5.09, 4.2, null, 4.75, 4.08], "notes_on_hse06": ["At 2 of the 6 sites it lies within the conduction band.", "At 1 of the 6 sites there is no value, as a carrier lay away from the defect, the orbital nearest the gap wasn't the defect's, the changed state wasn't found on it, or a calculation failed. The mean leaves such sites out."]}, {"from_charge": "−2", "to_charge": "−1", "above_valence_edge_in_hse06_ev": {"mean": 2.22, "standard_deviation": 0.61, "sites": 5}, "below_conduction_edge_in_hse06_ev": {"mean": 2.44, "standard_deviation": 0.67, "sites": 5}, "above_valence_edge_by_site_in_hse06_ev": [2.19, 3.25, 1.89, null, 1.66, 2.13], "notes_on_hse06": ["At 1 of the 6 sites there is no value, as a carrier lay away from the defect, the orbital nearest the gap wasn't the defect's, the changed state wasn't found on it, or a calculation failed. The mean leaves such sites out."]}], "u_by_charge_in_hse06_ev": {"+1": {"mean": 0.0, "standard_deviation": 0.99, "sites": 5}, "0": {"mean": 1.63, "standard_deviation": 0.93, "sites": 4}, "−1": {"mean": 0.13, "standard_deviation": 0.75, "sites": 5}}, "states_in_hse06": [{"charge": "+2", "sites_by_where_its_carriers_lie": {"on or beside the defect": 5, "some trapped elsewhere in the film": 1}, "sites_where_it_is_the_lowest_of_the_charges_tried_somewhere_in_the_gap": 6, "sites_by_unpaired_electrons": {"0": 6}, "sites_with_a_new_bond_between_anions": {"O–Si": 5, "N–Si": 5}, "the_guests_spin_and_bonds_are_of": "the 5 of these sites with no carrier elsewhere", "bonds_of_the_added_Si": {"Si": {"mean_number": 2.0, "mean_length_angstrom": 2.32}, "N": {"mean_number": 1.0, "mean_length_angstrom": 1.75}, "O": {"mean_number": 0.8, "mean_length_angstrom": 1.65}}, "formation_energy_in_r2scan_ev": {"mean": 5.51, "standard_deviation": 1.51, "sites": 6}}, {"charge": "+1", "sites_by_where_its_carriers_lie": {"on or beside the defect": 5, "some trapped elsewhere in the film": 1}, "sites_where_it_is_the_lowest_of_the_charges_tried_somewhere_in_the_gap": 3, "sites_by_unpaired_electrons": {"1": 6}, "sites_by_element_with_most_spin": {"Si": 6}, "sites_with_a_new_bond_between_anions": {"O–Si": 5, "N–Si": 4}, "the_guests_spin_and_bonds_are_of": "the 5 of these sites with no carrier elsewhere", "spin_on_the_added_Si_where_the_state_has_unpaired_electrons": {"mean": 0.36, "standard_deviation": 0.25, "sites": 5}, "bonds_of_the_added_Si": {"Si": {"mean_number": 2.0, "mean_length_angstrom": 2.28}, "O": {"mean_number": 0.8, "mean_length_angstrom": 1.72}, "N": {"mean_number": 0.8, "mean_length_angstrom": 1.75}}, "formation_energy_in_r2scan_ev": {"mean": 6.5, "standard_deviation": 0.79, "sites": 6}}, {"charge": "0", "sites_by_where_its_carriers_lie": {"on or beside the defect": 6}, "sites_where_it_is_the_lowest_of_the_charges_tried_somewhere_in_the_gap": 6, "sites_by_unpaired_electrons": {"0": 6}, "sites_with_a_new_bond_between_anions": {"O–Si": 3, "N–Si": 3}, "bonds_of_the_added_Si": {"Si": {"mean_number": 2.3, "mean_length_angstrom": 2.28}, "O": {"mean_number": 0.7, "mean_length_angstrom": 1.86}, "N": {"mean_number": 0.7, "mean_length_angstrom": 1.76}}, "formation_energy_in_r2scan_ev": {"mean": 7.78, "standard_deviation": 0.64, "sites": 6}}, {"charge": "−1", "sites_by_where_its_carriers_lie": {"on or beside the defect": 5, "some trapped elsewhere in the film": 1}, "sites_where_it_is_the_lowest_of_the_charges_tried_somewhere_in_the_gap": 5, "sites_by_unpaired_electrons": {"1": 6}, "sites_by_element_with_most_spin": {"Si": 6}, "sites_with_a_new_bond_between_anions": {"N–Si": 2, "O–Si": 1}, "the_guests_spin_and_bonds_are_of": "the 5 of these sites with no carrier elsewhere", "spin_on_the_added_Si_where_the_state_has_unpaired_electrons": {"mean": 0.39, "standard_deviation": 0.28, "sites": 5}, "bonds_of_the_added_Si": {"Si": {"mean_number": 2.8, "mean_length_angstrom": 2.29}, "N": {"mean_number": 0.2, "mean_length_angstrom": 1.73}, "O": {"mean_number": 0.2, "mean_length_angstrom": 1.64}}, "formation_energy_in_r2scan_ev": {"mean": 10.46, "standard_deviation": 0.65, "sites": 6}}, {"charge": "−2", "sites_by_where_its_carriers_lie": {"on or beside the defect": 5, "some trapped elsewhere in the film": 1}, "sites_where_it_is_the_lowest_of_the_charges_tried_somewhere_in_the_gap": 6, "sites_by_unpaired_electrons": {"0": 6}, "sites_with_a_new_bond_between_anions": {"N–Si": 2}, "the_guests_spin_and_bonds_are_of": "the 5 of these sites with no carrier elsewhere", "bonds_of_the_added_Si": {"Si": {"mean_number": 3.0, "mean_length_angstrom": 2.29}, "N": {"mean_number": 0.2, "mean_length_angstrom": 1.75}}, "formation_energy_in_r2scan_ev": {"mean": 13.37, "standard_deviation": 0.85, "sites": 6}}], "film": {"cells": 6, "atoms_in_a_cell": {"N": 44, "O": 22, "Si": 44}, "atoms_of_all_its_cells_by_number_of_bonds_in_r2scan": {"N": {"2": 3, "3": 257, "4": 4}, "O": {"2": 128, "3": 4}, "Si": {"4": 259, "5": 5}}, "density_in_r2scan_rvv10_g_per_cm3": 2.84, "static_dielectric_constant_in_r2scan": 6.31, "electronic_dielectric_constant_in_r2scan": 3.33, "gap_in_hse06_ev": 4.68, "gap_in_r2scan_ev": 3.73, "cells_found_to_trap_one_hole_stably_with_nothing_added_in_hse06": "6 of 6", "level_of_that_hole_above_valence_edge_in_hse06_ev": {"mean": 0.44, "standard_deviation": 0.3, "sites": 6}, "cells_found_to_trap_one_electron_stably_with_nothing_added_in_hse06": "6 of 6", "level_of_that_electron_above_valence_edge_in_hse06_ev": {"mean": 3.75, "standard_deviation": 0.5, "sites": 6}}, "run_times": ["a batch of r²SCAN relaxations in our DFT code, 157 runs (110 atoms): 11 to 569 s each on 16 vCPUs (AMD EPYC).", "a batch of r²SCAN single points in our DFT code, 6 runs (110 atoms): 8 to 13 s each on 16 vCPUs (AMD EPYC).", "a batch of HSE06 relaxations in our DFT code, 43 runs (2 to 110 atoms): 22 to 604 s each on 16 vCPUs (AMD EPYC).", "a batch of HSE06 single points in our DFT code, 12 runs (110 atoms): 23 to 796 s each on 16 vCPUs (AMD EPYC)."]}